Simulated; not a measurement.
{"formula": "Ag2TeS3", "space_group": "Cc", "property": "point defect", "of": {"defect": "interstitial Ag"}, "method": {"name": "r²SCAN supercell at one k-point, searched from several starting structures in PBEsol, corrected for its size, and set against HSE06's band edges", "program": "VASP 6.6.1, with our DFT code for the band edges and the permittivity, and pydefect 0.10.1 for the correction"}, "notes": ["Charges from +3 to −3 were calculated, in a supercell of 48 atoms whose images lie 11.4 Å apart. There, at one mean-value k-point, away from Γ, VASP relaxed 16 defect structures with PBEsol, and then, with r²SCAN, the best at each charge that the defect held. A relaxation stops, often at its first step in the second functional, once it is predicted to gain under 4 meV more in the first or 8 meV in the second, and that gain is counted. One that runs out of steps may have up to 50 meV left. The size correction (after Kumagai and Oba) uses a static permittivity of 10.0 to 14.6 by axis.", "The band edges are HSE06's, by our DFT code, 2.3 eV apart. Aligned by the mean electrostatic potential, HSE06's valence-band top lies 0.47 eV below r²SCAN's, and its conduction-band bottom 0.23 eV above r²SCAN's, whose gap is 1.57 eV with the supercell's settings. These values leave out spin–orbit coupling, which narrows the ground state's gap by 0.04 eV. Unless it is said below, a deep level stays put while those edges move, so its depth changes by that edge's shift.", "Each charge's spin was chosen at a k-point that splits degenerate levels, and in PBEsol unless another came close there, so a higher one may be the true one. Only its likeliest places were calculated, so a lower one may have been missed. Only the nearest neighbours are listed, so longer bonds may be left out.", "The remaining notes are on the crystal's structure and ground state.", "r²SCAN puts Cu's and Ag's filled d levels too high, so such a compound's gap is typically 0.6 to 1.1 eV too narrow, and can close."], "caution": "Some of these results are doubtful; see the notes after them.", "structure": {"cell": {"a": 6.832, "b": 11.562, "c": 7.987, "beta": 115.79}, "sites": [["Ag", "4a", 0, 0.0499, 0], ["Ag", "4a", 0.004, 0.2808, 0.455], ["Te", "4a", 0.0149, 0.3954, 0.9857], ["S", "4a", 0.2308, 0.2287, 0.1007], ["S", "4a", 0.2598, 0.4601, 0.6801], ["S", "4a", 0.281, 0.128, 0.6375]], "relaxed_in": "r²SCAN", "starting_structure": "a measured one from the Crystallography Open Database"}, "values": {"stable_charges": null, "transition_levels": null, "formation_energy_with_fermi_level_at_valence_band_top_eV": null, "formation_energy_with_fermi_level_in_mid_gap_eV": null}, "ground_state": {"method": "r²SCAN", "program": "our DFT code", "energy_above_hull_meV_per_atom": 0, "magnetic_order": "none"}, "notes_on_the_results": {"notes": ["The defect's levels aren't settled, since at a charge of −3 the whole cell rearranged. Started from the same rearrangement, the perfect supercell gains nothing that matters in PBEsol, so the rearrangement is the defect's own, and reaches too far for this cell.", "The study goes on without counting those runs of the defect, so none of the numbers below is settled. As the Fermi level rises through the gap, the defect's charge goes from +1 to −1, then −3. (+1/−1) lies 1.48 eV above the valence-band top and 0.79 eV below the conduction-band bottom. It takes more than one electron at once (negative U), and there the charge 0 lies 0.19 eV higher. (−1/−3) lies 2.22 eV above the valence-band top and 0.05 eV below the conduction-band bottom. It takes more than one electron at once, but there the charge −2 lies 0.08 eV higher, so near that a negative U isn't shown. A missing state could only deepen the donor level.", "At a charge of +1, it has 2 S at 2.38 Å and 1 Ag at 2.75 Å, and one Ag atom has moved 1.3 Å away from it. At a charge of −1, it has 3 S at 2.47 to 3.01 Å, 1 Te at 2.83 Å and 2 Ag at 2.87 to 2.89 Å, and one Te atom has moved 1.2 Å away from it. At a charge of −3, it has 3 S at 2.49 to 2.74 Å, 1 Te at 2.71 Å and 2 Ag at 2.91 to 2.97 Å, and 2 S atoms have moved 0.8 to 1.0 Å off their sites.", "Formation energy, not settled: 0.72 eV with the Fermi level in mid-gap (−0.41 eV at the valence-band top and 0.18 eV at the conduction-band bottom), under the conditions of growth that favour the defect most, with a chemical potential, counted from the element at 0 K, of −0.15 eV for Ag, in equilibrium with elemental Te and solid Ag₂S from the Materials Project. Under the conditions that favour it least, it costs 0.12 eV more. Where the energy is below zero, the defect would form until it had moved the Fermi level.", "At a charge of −1 the defect can capture a hole from the valence-band top, which frees 1.29 eV. Its luminescence isn't settled, since its levels aren't, so these numbers are only for information. The atoms then move, by 22.1 amu^½ Å in mass-weighted distance, and give 0.29 eV to phonons, so the emission peaks at 1.00 eV. Of that relaxation, 0.07 eV is the correction for the cell's size, mostly for the ions' polarisation beyond it. The motion and its forces are only those within the cell. By the forces that set off that motion, the phonons' mean energy is 15 meV, and so the Huang–Rhys factor is 19. That makes the band 0.16 eV wide at half its height in the cold, and 0.29 eV at 300 K. The two states' parabolas cross 0.84 eV up, which is the classical barrier to capture without light. Any error in HSE06's gap passes into these energies. This capture is at the level (0/−1), 1.29 eV above the valence-band top and 0.98 eV below the conduction-band bottom. That isn't among the levels above, since the state at a charge of 0 misses being stable by 0.19 eV where it comes nearest. In that state, with one unpaired electron and 58% of the atoms' spin on one Te and one S, it has 4 S at 2.54 to 2.74 Å and 2 Ag at 2.85 to 3.06 Å, and one Ag atom has moved 1.2 Å away from it.", "At a charge of −3 at least one starting structure didn't settle, or rearranged the whole cell, and is left out. Where Ag has a partly filled d or f shell, its levels are less sure, since r²SCAN misplaces such a shell. That near the conduction-band bottom, and at so high a charge, (−1/−3) may not lie in the gap at all, given the error of the correction for the cell's size.", "These further numbers aren't settled. Another state at a charge of −3 isn't counted, since the whole cell rearranged. If it is counted, then by r²SCAN's own states, at +1, 0, −1, −2 and −3, (−1/−3) lies 0.15 eV below the conduction-band bottom."], "on_the_method": {"known_error": "This sort of defect wasn't checked systematically, but donors' levels deeper than 0.1 eV were 0.4 eV from measured ones on average, and anion vacancies' 0.6 eV; formation energies were 0.5 eV off for Schottky and Frenkel pairs, nearly all in halides, and a like calculation of neutral oxygen vacancies was 0.8 eV off."}}, "run_times": {"this_property": ["Our DFT code, r²SCAN single point (12 atoms, 36 k-points): 12 s on 4 vCPUs (Intel Xeon).", "Our DFT code, HSE06 single point with band energies (12 atoms, 36 k-points, bands at 3 k-points): 1.9 min on 16 vCPUs (Intel Xeon).", "Our DFT code, r²SCAN single point with band energies (12 atoms, 84 k-points, bands at 4 k-points): 25 s on 4 vCPUs (Intel Xeon).", "Our DFT code, r²SCAN DFPT Γ-point phonons, permittivity and Born charges with their ground state (12 atoms, 63 k-points, further k-points of its own for the field's response): 84 s on 16 vCPUs (AMD EPYC).", "pydefect, finite-size charge corrections, 23 runs: 2 to 4 s each on 4 vCPUs (AMD EPYC), summing to 62 s.", "Its runs, timed or not, include those on the perfect crystal, and any on an element, but not those behind its hull of competing phases."]}}